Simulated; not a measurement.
{"formula": "C11H11BrN2O2S", "space_group": "P-1", "property": "electric field gradients and quadrupole couplings", "method": {"name": "r²SCAN+rVV10", "program": "dft", "known_error": "In our tests on 74 crystals, 83 quadrupole couplings of various elements lay typically 10% from the measured ones, and within 25% four times in five, though small ones can be far off."}, "notes": ["The gradients are for atoms at rest. Vzz is the tensor's principal value of largest size. A coupling is the size of eQVzz/h, for the isotope's tabulated quadrupole moment Q (Stone, IAEA, INDC(NDS)-0833, 2021). A site's number counts its element's sites in the structure's order.", "Our tests had no ²H, and no ¹⁴N in a molecule. Where water or a CH₃, NH₃ or NH₄ group turns, a measured coupling is an average, and can be far smaller.", "The remaining notes are on the crystal's structure and ground state.", "In a crystal of molecules, the gap in r²SCAN+rVV10 was typically 35 to 45% narrower than by G₀W₀ in our tests."], "caution": "Some of these results are doubtful; see the notes after them.", "values": {"sites": {"C1": {"Vzz_1e21_V_per_m2": -1.56, "asymmetry": 0.39}, "C2": {"Vzz_1e21_V_per_m2": 3.46, "asymmetry": 0.6}, "C3": {"Vzz_1e21_V_per_m2": 1.78, "asymmetry": 0.74}, "C4": {"Vzz_1e21_V_per_m2": -1.79, "asymmetry": 0.46}, "C5": {"Vzz_1e21_V_per_m2": 1.7, "asymmetry": 0.12}, "C6": {"Vzz_1e21_V_per_m2": 4.67, "asymmetry": 0.02}, "C7": {"Vzz_1e21_V_per_m2": 2.46, "asymmetry": 0.03}, "C8": {"Vzz_1e21_V_per_m2": 4.65, "asymmetry": 0.13}, "C9": {"Vzz_1e21_V_per_m2": -3.01, "asymmetry": 0.53}, "C10": {"Vzz_1e21_V_per_m2": 1.96, "asymmetry": 0.27}, "C11": {"Vzz_1e21_V_per_m2": -3.02, "asymmetry": 0.52}, "H1": {"Vzz_1e21_V_per_m2": 2.81, "asymmetry": 0.09, "isotope": "2H", "quadrupole_coupling_size_MHz": 0.194, "highest_NQR_line_MHz": 0.15}, "H2": {"Vzz_1e21_V_per_m2": 2.93, "asymmetry": 0.09, "isotope": "2H", "quadrupole_coupling_size_MHz": 0.203, "highest_NQR_line_MHz": 0.156}, "H3": {"Vzz_1e21_V_per_m2": 2.69, "asymmetry": 0.08, "isotope": "2H", "quadrupole_coupling_size_MHz": 0.186, "highest_NQR_line_MHz": 0.143}, "H4": {"Vzz_1e21_V_per_m2": 2.87, "asymmetry": 0.2, "isotope": "2H", "quadrupole_coupling_size_MHz": 0.198, "highest_NQR_line_MHz": 0.159}, "H5": {"Vzz_1e21_V_per_m2": 2.68, "asymmetry": 0.08, "isotope": "2H", "quadrupole_coupling_size_MHz": 0.185, "highest_NQR_line_MHz": 0.143}, "H6": {"Vzz_1e21_V_per_m2": 2.9, "asymmetry": 0.08, "isotope": "2H", "quadrupole_coupling_size_MHz": 0.201, "highest_NQR_line_MHz": 0.154}, "H7": {"Vzz_1e21_V_per_m2": 2.68, "asymmetry": 0.08, "isotope": "2H", "quadrupole_coupling_size_MHz": 0.185, "highest_NQR_line_MHz": 0.143}, "H8": {"Vzz_1e21_V_per_m2": 2.68, "asymmetry": 0.08, "isotope": "2H", "quadrupole_coupling_size_MHz": 0.185, "highest_NQR_line_MHz": 0.143}, "H9": {"Vzz_1e21_V_per_m2": 3.47, "asymmetry": 0.18, "isotope": "2H", "quadrupole_coupling_size_MHz": 0.24, "highest_NQR_line_MHz": 0.191}, "H10": {"Vzz_1e21_V_per_m2": 2.76, "asymmetry": 0.1, "isotope": "2H", "quadrupole_coupling_size_MHz": 0.191, "highest_NQR_line_MHz": 0.148}, "H11": {"Vzz_1e21_V_per_m2": 2.88, "asymmetry": 0.09, "isotope": "2H", "quadrupole_coupling_size_MHz": 0.199, "highest_NQR_line_MHz": 0.154}, "O1": {"Vzz_1e21_V_per_m2": 17.3, "asymmetry": 0.71, "isotope": "17O", "quadrupole_coupling_size_MHz": 10.7, "highest_NQR_line_MHz": 2.97}, "O2": {"Vzz_1e21_V_per_m2": 17.4, "asymmetry": 0.74, "isotope": "17O", "quadrupole_coupling_size_MHz": 10.8, "highest_NQR_line_MHz": 2.98}, "N1": {"Vzz_1e21_V_per_m2": -5.5, "asymmetry": 0.89, "isotope": "14N", "quadrupole_coupling_size_MHz": 2.72, "highest_NQR_line_MHz": 2.65}, "N2": {"Vzz_1e21_V_per_m2": -7.72, "asymmetry": 0.44, "isotope": "14N", "quadrupole_coupling_size_MHz": 3.82, "highest_NQR_line_MHz": 3.28}, "S": {"Vzz_1e21_V_per_m2": 18.1, "asymmetry": 0.93, "isotope": "33S", "quadrupole_coupling_size_MHz": 30.3, "highest_NQR_line_MHz": 17.2}, "Br": {"Vzz_1e21_V_per_m2": 80.5, "asymmetry": 0.04, "Vzz_axis": "towards a neighbouring C", "isotope": "79Br", "quadrupole_coupling_size_MHz": 601, "highest_NQR_line_MHz": 301}}}, "structure": {"cell": {"a": 7.361, "b": 7.947, "c": 10.526, "alpha": 86.7, "beta": 78.12, "gamma": 86.22}, "sites": [["C", "2i", 0.0054, 0.1699, 0.2265], ["C", "2i", 0.1363, 0.1286, 0.1192], ["C", "2i", 0.1606, 0.7164, 0.7697], ["C", "2i", 0.1899, 0.9917, 0.3225], ["C", "2i", 0.2004, 0.5884, 0.6796], ["C", "2i", 0.2229, 0.5664, 0.1931], ["C", "2i", 0.2821, 0.7366, 0.8518], ["C", "2i", 0.2798, 0.3109, 0.5171], ["C", "2i", 0.3572, 0.4809, 0.6751], ["C", "2i", 0.4431, 0.6322, 0.8451], ["C", "2i", 0.481, 0.5044, 0.7578], ["H", "2i", 0.1067, 0.655, 0.2278], ["H", "2i", 0.1066, 0.5743, 0.6147], ["H", "2i", 0.1495, 0.2706, 0.5783], ["H", "2i", 0.1596, 0.8969, 0.5064], ["H", "2i", 0.1827, 0.4369, 0.2176], ["H", "2i", 0.2535, 0.837, 0.9196], ["H", "2i", 0.252, 0.4191, 0.4536], ["H", "2i", 0.2659, 0.5843, 0.0879], ["H", "2i", 0.3503, 0.8081, 0.3973], ["H", "2i", 0.3471, 0.2068, 0.4592], ["H", "2i", 0.4619, 0.3486, 0.0917], ["O", "2i", 0.3666, 0.6035, 0.2579], ["O", "2i", 0.4071, 0.3505, 0.5949], ["N", "2i", 0.0388, 0.0932, 0.3409], ["N", "2i", 0.2517, 0.9027, 0.4187], ["S", "2i", 0.3073, 0.9865, 0.1598], ["Br", "2i", 0.1652, 0.224, 0.9497]], "relaxed_in": "r²SCAN+rVV10", "starting_structure": "a measured one from the Crystallography Open Database"}, "ground_state": {"method": "r²SCAN+rVV10", "program": "dft", "energy_above_hull_meV_per_atom": 298, "magnetic_order": "none"}, "notes_on_the_results": {"notes": ["By Löwdin's projections, Br's p orbital along the axis of Vzz holds 1.16 electrons, and the two across it 1.94 each on average. These counts move charge from anions to cations, so they compare only between sites with like neighbours, and to about 0.03 electron. In our tests such counts followed large changes of a gradient, but not always those of about 10%.", "Where the asymmetry is near 1, Vzz's sign and axis say little."]}, "run_times": {"this_property": ["r²SCAN+rVV10 single point with electric field gradients (56 atoms, 72 k-points): 22 s on 16 vCPUs (AMD EPYC).", "r²SCAN+rVV10 single point (56 atoms, 72 k-points): 29 s on 16 vCPUs (AMD EPYC).", "Together these used 14 vCPU-minutes."]}}